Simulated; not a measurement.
{"property": "capture of carriers at a defect's level", "host": "germanium", "formula": "Ge", "space_group": "Fd-3m", "defect": "a vacancy of Ge", "symbol": "v_Ge", "level": "(-3/-4)", "series": ["Capture at the levels of v_Ge in germanium", "Capture at the (-3/-4) level of v_Ge in germanium, alone and with a neighbouring defect", "Capture at the (-3/-4) level of defects on a site of Ge in germanium", "Capture at the (-3/-4) level of a vacancy on a group-IV site, in several hosts"], "method": "Every value is calculated by DFT, and not measured, in our plane-wave PAW DFT code. Each is under its method's name: the screened hybrid HSE06; DD-r²SCAN, which is r²SCAN with a share of 1/ε∞ = 0.065 of unscreened exact exchange; the middle-range hybrid HISS; or plain r²SCAN, whose gap is too narrow. The cell has 216 sites, on the measured lattice (at 298 K, doi:10.1107/S0021889875010965), with a shifted 2×2×2 k-mesh and smooth cutoffs centred on 360 eV (HSE06 and HISS) and 390 eV (DD-r²SCAN and r²SCAN). The defect's runs and the band edges take large frozen cores for Ge. Each charge's start came from a search of many sites, shapes and spins in r²SCAN and HSE06, on an earlier build. HSE06 relaxed those starts. To find two states that a downhill path joins, one charge's structure is then given the other charge and relaxed. Each method relaxed both states at those spins, and followed each along the line through the minima, with closed shells kept unpolarised. Lower electronic states were searched for at both minima's structures, and not at the other points. The points take a looser SCF tolerance than the default, which moved a test's energy by under 0.2 meV. Where the carrier leaves its orbital on the defect, the difference of the two curves is extended as a straight line. Levels have Kumagai and Oba's correction (Phys. Rev. B 89, 195205), and count from that method's own band edges. Cross-sections follow Alkauskas, Yan and Van de Walle (Phys. Rev. B 90, 075202), on each method's anharmonic curves. All take HSE06's electron–phonon coupling with the bands within 26 meV of the edge, uncorrected for the cell's charge, and a point charge's Sommerfeld factor at HSE06's harmonic mean mass. That analysis is by our own code. There is no spin–orbit coupling, dispersion term, vibrational entropy or narrowing of the gap by vibrations.", "lab_check": {"result": "This kind missed most of the marks that were set before it was compared with measurements. Only its levels passed. The figures are HSE06's, mostly for Si, Ge and GaN, and no gate oxide or silicon nitride was checked.", "levels": "Passed in HSE06 and DD-r²SCAN, and missed in the other two. 55 of 57 were found, and missed by 0.13 eV on average (10% of the gap), and by up to 0.67. DD-r²SCAN's missed by 0.13, HISS's by 0.18 and r²SCAN's by 0.28. Differences within a host missed by 0.14 eV, which is 90% of their mean size, though those over 0.2 eV had the right sign in 93% of pairs. The only three in oxides (Ga₂O₃ and ZnO) were all about 0.4 eV too shallow (34 to 71% of their depth). HSE06's gaps of GaN and AlN are 8% too narrow, and the other hybrids' 5 to 16% too wide. Oxides' gaps may be further off.", "relaxation_energies": "Missed. 20 were too large by 0.17 eV on average (53% of the measured mean), as an offset and not a factor, and the other hybrids' were larger still. In GaN about 0.07 eV of that comes from how the measured ones are defined. Changes within a host were good to 28%, and those over 0.1 eV had the right sign in 96% of pairs. Ten phonon energies were 37% too low, largely as they leave out the ions beyond the cell.", "light": "Missed. All 16 energies were too low, by 0.45 eV on average (17%; DD-r²SCAN's missed by 12% and HISS's by 11%) and by up to 1.3 in ZnO, though changes over 0.2 eV within a host all had the right sign. Ten widths in GaN were within 11% on average, but their order was unreliable.", "cross_sections": "Missed badly. 30 of 44 got a value. The 16 that release under three times their relaxation energy were off by a median factor of 10, and by up to 10⁵. The other 14 were off by a median factor of about 6,000, and by up to 10¹⁰ or more, nearly all too low, as were all 7 at attractive centres.", "barriers": "Missed. The cross-sections' own had a value for only 11, which missed by 0.02 eV on average, or as much as their size. Of the 16 classical barriers on the curves, 8 were under 0.1 eV, and the rest were 0.12 to 2.3 eV. So a high barrier or a small cross-section here doesn't show that the real capture is slow."}, "known_error": "A random sample, of 69 levels of 25 defects, was repeated in HSE06 in a cell about twice as large, at one k-point. In gaps over 2 eV the levels moved by 0.3% of the gap on average, the relaxation energies by 1.5% of their mean and the barriers by 5% of theirs. In narrower gaps those were 1.3%, 7% and 27%, the last mostly in a few cases. Cross-sections typically moved under twofold, but at worst by over 10⁵ (in Ge). By the later, fuller set of those repeats, about one in nine distances between the minima, and one in seven Huang–Rhys factors, moved by 10% or more. Searching 26 crossings in all coordinates changed their barriers by about 20% of their mean, and lowered 5 by over 0.1 eV. In a small cell, VASP's HSE06 repeated 172 sums of the two relaxation energies to 0.3% of their mean in the wider gaps, and to 0.5% in the narrower. In one more it ended in another electronic state, and was 55% higher. A barrier that rests on an extended curve is rough. Searching 61 defects again, with three times the random moves, found a lower state at 7 of their 183 stable charges (4%).", "definitions": "Q is the mass-weighted distance along the straight line from the higher charge's minimum (x = 0) to the lower's (x = 1). A charge's relaxation energy is its energy at the other's structure above its own minimum. Its phonon energy is from the cell's curvature along Q about that minimum, and its Huang–Rhys factor counts the phonons in its relaxation. A barrier on the curves is the least classical energy at which the two states meet, with the carrier at its band's edge. Tunnelling or a crossing off the line can make a real activation energy far lower, and a repulsive centre's field adds to it. Marcus's is (released − λ)²/4λ, for the mean relaxation energy λ, where the two are within twofold. A capture is inverted if it releases more than the final charge's relaxation energy. Light's energies are vertical ones, between the level and that band's edge. They're given where they lie in the gap and both charges keep the carrier on the defect, and don't show that it glows. A width is at half height, for a Gaussian. It takes one vibration along the line for all those in the cell, and so is narrower than they would give wherever soft and stiff ones both take part. A cross-section is for direct capture by many phonons alone, into one final structure, and is the coefficient over √(3kT/m), with the density-of-states mass. It leaves out capture through excited or hydrogen-like states, other vibrations, Auger capture and light, so a real one can be far larger. The carrier is taken to be in its band, though many oxides trap holes by themselves. A host's atom between the sites, with an empty site beside it, has sometimes just swung aside by about 1 Å, with its bonds whole. A small v is a vacancy.", "notes_with_values_in_HSE06_unless_they_name_another_method": ["Some of these results are doubtful; see the notes after them."], "band_gap_eV": {"HSE06": 0.79, "DD-r²SCAN": 0.7, "HISS": 1.06, "r²SCAN": 0.45}, "level_above_valence_band_eV": {"HSE06": 0.73, "DD-r²SCAN": 0.73, "HISS": 0.94, "r²SCAN": 0.62}, "distance_between_the_minima_u½Å": {"HSE06": 1.98, "DD-r²SCAN": 2.06, "HISS": 2.56, "r²SCAN": 1.66}, "longest_move_of_an_atom_Å": {"HSE06": 0.09, "DD-r²SCAN": 0.08, "HISS": 0.12, "r²SCAN": 0.07}, "states": [{"charge": -3, "net_spin_μB": 1, "structure_in_HSE06": "A 4-fold site of Ge is empty.", "relaxation_energy_eV": {"HSE06": 0.05, "DD-r²SCAN": 0.05, "HISS": 0.09, "r²SCAN": 0.03}, "phonon_energy_meV": {"HSE06": 10, "DD-r²SCAN": 11, "HISS": 11, "r²SCAN": 10}, "Huang_Rhys_factor": {"HSE06": 4.7, "DD-r²SCAN": 4.9, "HISS": 7.8, "r²SCAN": 3.1}}, {"charge": -4, "net_spin_μB": 0, "structure_in_HSE06": "A 4-fold site of Ge is empty.", "relaxation_energy_eV": {"HSE06": 0.07, "DD-r²SCAN": 0.07, "HISS": 0.12, "r²SCAN": 0.04}, "phonon_energy_meV": {"HSE06": 12, "DD-r²SCAN": 11, "HISS": 12, "r²SCAN": 12}, "Huang_Rhys_factor": {"HSE06": 5.6, "DD-r²SCAN": 5.7, "HISS": 9.6, "r²SCAN": 3.7}}], "electron_capture": {"reaction": "v_Ge(-3) + e⁻ → v_Ge(-4)", "centre": "repulsive", "energy_released_eV": {"HSE06": 0.06, "DD-r²SCAN": -0.02, "HISS": 0.12, "r²SCAN": -0.17}, "barrier_rests_on_an_extended_curve_in": "r²SCAN", "barrier_on_the_curves_eV": {"HSE06": 0.0, "DD-r²SCAN": 0.03, "HISS": 0.0, "r²SCAN": 0.34}, "Marcus's_barrier_eV": {"HSE06": 0.0, "DD-r²SCAN": 0.03, "HISS": 0.0, "r²SCAN": 0.29}, "absorbed_light_that_frees_the_carrier_eV": {"HSE06": 0.11, "HISS": 0.21}, "doubts_on_the_cross_section": "The coupling is that of one of several orbitals of nearly the same energy, so the carrier's own may differ. With the coupling at v_Ge(-3) instead, HSE06 gives 1.4e-19 cm².", "direct_multiphonon_cross_section_at_300_K_cm²": {"HSE06": 5.6e-18, "HISS": 8.9e-18, "r²SCAN": 1.2e-22}, "its_range_among_the_hybrids_in_decades": 0.2, "in_HSE06": {"coupling_eV_per_u½Å": 0.0045, "coupling_taken_at": "v_Ge(-4)", "Sommerfeld_factor_at_300_K": 0.0072, "coefficient_at_300_K_cm³_per_s": 1.4e-10, "cross_section_cm²": {"150 K": 1.8e-18, "450 K": 8.7e-18}, "its_activation_energy_near_300_K_eV": 0.03}}, "hole_capture": {"reaction": "v_Ge(-4) + h⁺ → v_Ge(-3)", "centre": "attractive", "energy_released_eV": {"HSE06": 0.73, "DD-r²SCAN": 0.73, "HISS": 0.94, "r²SCAN": 0.62}, "barrier_rests_on_an_extended_curve_in": "HSE06, DD-r²SCAN, HISS and r²SCAN", "barrier_on_the_curves_eV": {"HSE06": "over 2.5", "DD-r²SCAN": "over 2.5", "HISS": "over 2.5", "r²SCAN": "over 2.5"}, "Marcus's_barrier_eV": {"HSE06": 1.95, "DD-r²SCAN": 1.91, "HISS": 1.68, "r²SCAN": 2.22}, "emitted_light_eV": {"HSE06": 0.68, "DD-r²SCAN": 0.68, "HISS": 0.85}, "its_width_at_0_K_eV": {"HSE06": 0.05, "DD-r²SCAN": 0.05, "HISS": 0.06}, "absorbed_light_that_frees_the_carrier_eV": {"HISS": 1.06}, "doubts_on_the_cross_section": "In HSE06 the capture releases over three times its relaxation energy, where one vibration gives far too little, and other routes usually take over. An attractive centre often captures much faster through its hydrogen-like states.", "direct_multiphonon_cross_section_at_300_K_cm²": {"HSE06": "under 1e-24", "DD-r²SCAN": "under 1e-24", "HISS": "under 1e-24", "r²SCAN": "under 1e-24"}, "in_HSE06": {"coupling_eV_per_u½Å": 0.026, "coupling_taken_at": "v_Ge(-3)", "Sommerfeld_factor_at_300_K": 12.0}}, "agreement_between_methods": {"the_level_lies": {"in the gap's upper half": "HSE06 and HISS", "outside the gap": "DD-r²SCAN and r²SCAN"}, "the_lower_barrier_on_the_curves_is": {"the electron's": "HSE06, DD-r²SCAN, HISS and r²SCAN"}, "the_electron's_capture_is": {"not inverted": "HSE06, DD-r²SCAN and r²SCAN", "inverted": "HISS"}, "the_hole's_capture_is": {"inverted": "HSE06, DD-r²SCAN, HISS and r²SCAN"}, "range_of_λ_among_the_hybrids_as_percent_of_its_mean": 62}, "atoms_in_HSE06": {"orbital_that_takes_the_carrier": "By Löwdin's projections at x = 0.5 and one k-point, which can make like atoms differ, it has 15% on Ge4 (mostly p), 14% on Ge3 (mostly p), 5% on Ge5 (mostly p) and 5% on Ge6 (mostly p), and 20% on the half of the atoms that is furthest from the defect.", "bonds_and_near_distances_that_change_most_Å_from_-3_to_-4": ["Ge3–Ge2 3.239 → 3.155", "Ge4–Ge1 3.239 → 3.155", "Ge3–Ge1 3.223 → 3.155", "Ge6–Ge9 2.485 → 2.460", "Ge5–Ge10 2.485 → 2.460", "Ge5–Ge3 2.542 → 2.518", "Ge4–Ge6 2.541 → 2.518", "Ge3–Ge8 2.503 → 2.518", "Ge4–Ge7 2.503 → 2.518"], "shortest_distances_between_a_vacancy's_neighbours_Å": ["Ge–Ge 3.12 → 3.15 (4.00 in the perfect crystal)", "Ge–Ge 3.22 → 3.16 (4.00 in the perfect crystal)", "Ge–Ge 3.22 → 3.16 (4.00 in the perfect crystal)", "Ge–Ge 3.22 → 3.16 (4.00 in the perfect crystal)", "Ge–Ge 3.24 → 3.15 (4.00 in the perfect crystal)", "Ge–Ge 3.24 → 3.16 (4.00 in the perfect crystal)"], "columns": "atom | place at x = 0, in Å from the defect's middle | move to x = 1, in Å | moments at x = 0 and 1, in μB", "nearest_atoms": ["Ge1 | 1.15 -1.12 1.13 | -0.03 0.01 -0.02 | 0.02 0.00", "Ge2 | -1.15 -1.12 -1.13 | 0.03 0.01 0.02 | 0.02 0.00", "Ge3 | 1.11 1.20 -1.10 | 0.01 -0.09 -0.02 | 0.13 0.00", "Ge4 | -1.11 1.20 1.10 | -0.01 -0.08 0.02 | 0.13 0.00", "Ge5 | 2.70 0.04 -2.70 | 0.03 0.03 -0.03 | 0.05 0.00", "Ge6 | -2.71 0.04 2.70 | -0.03 0.03 0.03 | 0.05 0.00", "Ge7 | -2.75 2.76 0.03 | 0.02 -0.02 0.04 | 0.02 0.00", "Ge8 | 2.75 2.76 -0.03 | -0.02 -0.02 -0.04 | 0.02 0.00", "Ge9 | -4.18 1.39 4.18 | -0.03 0.00 0.03 | 0.03 0.00", "Ge10 | 4.18 1.39 -4.18 | 0.03 0.00 -0.03 | 0.03 0.00"]}, "curves_in_HSE06": {"columns": "x | Q in u½Å | the cell's energy in eV above its own minimum, of v_Ge(-3) | of v_Ge(-4). Brackets mark a point that the curve leaves out, as one charge's electrons are changing their state there or before it, and a dash one that wasn't obtained.", "points": ["-7.03 | -13.93 | 2.654 | –", "-4.90 | -9.71 | 1.382 | (1.939)", "-3.28 | -6.51 | 0.614 | (1.176)", "-1.70 | -3.37 | 0.156 | 0.485", "0.00 | 0.00 | 0.000 | 0.068", "0.25 | 0.50 | 0.003 | 0.039", "0.50 | 0.99 | 0.012 | 0.017", "0.75 | 1.49 | 0.027 | 0.004", "1.00 | 1.98 | 0.048 | 0.000", "2.42 | 4.80 | (0.199) | 0.143", "3.91 | 7.74 | – | 0.606", "5.39 | 10.69 | – | 1.405", "6.95 | 13.76 | – | 2.602"]}, "repeats": {"HSE06_in_64_sites_at_one_k_point": "It gave no curves.", "HSE06_in_440_sites_at_one_k_point": {"level_above_valence_band_eV": 0.73, "distance_u½Å": 2.5, "relaxation_energies_eV": [0.07, 0.09], "barriers_eV": {"electron": 0.0, "hole": "not found, as too few points count"}, "cross_sections_at_300_K_cm²": {"electron": 5.7e-18}}, "electron's_barrier_in_HSE06_by_a_search_in_all_coordinates_eV": "0.00"}, "host_crystal": {"primitive_cell_Å": ["0.0000 2.8289 -2.8289", "-2.8285 -2.8288 0.0000", "0.0000 2.8289 2.8289"], "supercell_matrix": [[3, 6, 3], [3, 0, 3], [3, 0, -3]], "nearest_image_Å": 17, "means_over_directions_in_HSE06": {"optical_permittivity": 15.36, "static_permittivity": 15.4}, "masses_of_one_band_and_valley_in_HSE06": {"electron": {"density_of_states": 0.21, "harmonic_mean": 0.12}, "hole": {"density_of_states": 0.39, "harmonic_mean": 0.077}}}, "notes_on_the_results": {"notes_with_values_in_HSE06_unless_they_name_another_method": ["In DD-r²SCAN and r²SCAN the level lies outside the gap, so one of the two charges would give up its carrier to a band.", "In r²SCAN the carrier changes its orbital on the defect between the minima. The curves keep to one orbital, so barriers beyond that change are less sure.", "In r²SCAN the carrier's orbital reaches across much of the cell, so its values may depend on the cell's size."]}, "run_times": ["HSE06 relaxation and search for lower electronic states in our DFT code, 3 runs (215 atoms): 30 to 80 s each on one H200.", "HSE06 in our DFT code: both charges' relaxations, the points of both curves, and the searches for lower electronic states, 3 runs (63 to 439 atoms): 67 to 576 s each on one H200.", "HSE06 relaxation of the perfect supercell, and band edges in the primitive cell, in our DFT code (216 atoms): 15 s on one H100.", "HSE06 electron–phonon couplings with the band edges in our DFT code, 2 runs (215 to 439 atoms): 228 to 825 s each on one H200.", "DD-r²SCAN in our DFT code: both charges' relaxations, the points of both curves, and the searches for lower electronic states (215 atoms): 503 s on one H200.", "DD-r²SCAN relaxation of the perfect supercell, and band edges in the primitive cell, in our DFT code (216 atoms): 21 s on one H200.", "HISS in our DFT code: both charges' relaxations, the points of both curves, and the searches for lower electronic states (215 atoms): 349 s on one H200.", "HISS relaxation of the perfect supercell, and band edges in the primitive cell, in our DFT code (216 atoms): 36 s on one H200.", "r²SCAN in our DFT code: both charges' relaxations, the points of both curves, and the searches for lower electronic states (215 atoms): 1,943 s on 32 vCPUs (AMD EPYC).", "r²SCAN relaxation of the perfect supercell, and band edges in the primitive cell, in our DFT code (216 atoms): 46 s on 32 vCPUs (AMD EPYC).", "HSE06 relaxation of the perfect supercell, and band edges in the primitive cell, in our DFT code, 2 runs (64 to 440 atoms): 11 to 20 s each on one H200.", "HSE06 search for the two states' crossing in all coordinates, in our DFT code, 2 runs (215 atoms): 1,058 to 1,920 s each on one H200."]}